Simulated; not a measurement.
{"formula": "BaRu2Si2", "space_group": "Fddd", "property": "Bader charges", "method": {"name": "r²SCAN, with Bader's analysis of the density", "program": "our DFT code", "known_error": "In our tests on over 100 crystals, our DFT code's and VASP's mean charges of an element differed by 0.01 e in the median, and by about 0.3 e at most, in perchlorates, where our DFT code's match a calculation with all the electrons."}, "notes": ["A Bader charge is not an oxidation state: in a salt it's usually smaller, and in an alloy it also counts how the atoms share the space.", "Our own script averages the atoms' charges, and gives any maximum of the density on a bond between two like atoms of a non-metal or metalloid to those atoms.", "Electrons between the atoms, as in an electride, count as an atom's unless the density has a maximum there."], "structure": {"origin_choice": 2, "cell": {"a": 6.472, "b": 10.394, "c": 12.094}, "sites": [["Ba", "8a", 0.125, 0.125, 0.125], ["Ru", "16g", 0.125, 0.125, 0.4988], ["Si", "16f", 0.125, 0.4511, 0.125]], "relaxed_in": "r²SCAN", "starting_structure": "a calculated one from the Alexandria database"}, "values": {"mean_charges_e": {"Ba": 1.32, "Ru": -1.12, "Si": 0.46}, "mean_basin_volumes_Å3": {"Ba": 25.0, "Ru": 22.4, "Si": 15.9}}, "ground_state": {"method": "r²SCAN", "program": "our DFT code", "energy_above_hull_meV_per_atom": 0, "magnetic_order": "none"}, "run_times": {"this_property": ["Our DFT code, r²SCAN single point with Bader charges (10 atoms, 8×8×8 k-mesh): 36 s on 4 vCPUs (AMD EPYC)."]}}